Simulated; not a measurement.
{"material": "amorphous Zr₆₉W₁₉B₇P₅", "nominal_atomic_percent": {"B": 7.0, "P": 5.0, "W": 19.0, "Zr": 69.0}, "how_its_cells_were_made": "The learned potential PET-MAD-S 1.6 cooled 6 melts of about 100 atoms (starting temperature 4400 to 4500 K) at 120 K/ps, with its pressure corrected to DFT's, to 45% of their starting temperature, and then to 300 K in a few ps. VASP, in r²SCAN at one k-point, without spin, then relaxed each glass's atoms and volume at 0 K. So fast a quench leaves more disorder than a real glass has, and the composition may really crystallise or unmix.", "cell": "Number 1 of 6. One cell's values scatter about the glass's.", "atoms_in_the_cell": {"B": 7, "P": 5, "W": 19, "Zr": 69}, "structure": {"method": "A learned potential's quench, relaxed in r²SCAN by VASP.", "cubic_cell_side_angstrom": 12.67, "positions_angstrom": {"B": [[4.16, 10.74, 2.0], [5.12, 7.35, 5.04], [10.97, 4.08, 1.39], [9.15, 6.32, 2.83], [9.78, 5.35, 1.47], [11.99, 8.31, 3.08], [4.6, 8.68, 6.05]], "P": [[5.97, 5.25, 9.1], [5.02, 1.42, 2.44], [6.55, 1.15, 7.55], [7.43, 8.78, 8.62], [3.51, 4.47, 0.94]], "W": [[6.2, 11.76, 2.65], [2.89, 7.28, 4.96], [4.06, 2.59, 4.4], [7.73, 8.52, 2.59], [1.28, 7.2, 2.94], [11.14, 10.3, 2.56], [4.7, 5.05, 4.96], [2.77, 8.35, 9.59], [4.51, 12.43, 0.72], [0.12, 0.37, 2.97], [6.81, 8.7, 6.06], [4.26, 1.52, 6.66], [12.34, 2.92, 2.86], [2.99, 8.83, 2.04], [1.17, 10.07, 11.25], [2.27, 11.13, 9.13], [3.15, 11.9, 6.75], [9.83, 5.66, 5.41], [11.94, 12.02, 0.7]], "Zr": [[8.23, 10.92, 4.46], [11.87, 1.9, 7.52], [12.37, 4.56, 5.84], [2.25, 4.6, 3.6], [10.88, 2.06, 4.93], [4.61, 6.69, 2.49], [2.55, 0.44, 11.47], [4.74, 2.93, 9.34], [8.72, 3.33, 12.67], [0.35, 7.09, 10.73], [8.97, 0.46, 6.65], [5.58, 4.88, 11.88], [10.3, 11.99, 8.87], [11.11, 11.46, 5.05], [1.41, 6.64, 7.65], [4.63, 6.72, 7.36], [0.2, 4.17, 9.37], [5.08, 9.48, 3.86], [12.47, 12.58, 10.4], [10.94, 10.03, 11.52], [2.33, 9.29, 6.75], [1.1, 10.08, 3.86], [8.64, 10.85, 1.34], [3.98, 10.23, 11.42], [6.7, 11.99, 11.74], [1.92, 11.34, 1.13], [4.98, 2.24, 12.4], [9.04, 3.78, 3.2], [5.76, 3.93, 2.43], [9.64, 0.22, 11.87], [0.81, 5.04, 0.82], [6.38, 3.82, 6.75], [0.37, 11.83, 7.02], [7.39, 1.25, 1.37], [10.42, 2.59, 10.14], [9.54, 9.56, 7.17], [10.18, 7.86, 1.19], [4.89, 9.74, 8.31], [12.1, 2.25, 0.13], [6.75, 1.49, 4.55], [3.24, 5.64, 9.8], [7.61, 6.25, 0.82], [0.35, 8.62, 0.84], [5.8, 11.55, 6.14], [10.92, 6.18, 8.24], [11.54, 5.8, 3.13], [9.74, 8.25, 4.38], [2.36, 1.99, 1.73], [1.98, 1.47, 8.55], [5.74, 9.22, 0.84], [7.95, 9.12, 11.75], [3.08, 7.21, 12.39], [9.67, 7.96, 9.94], [7.58, 1.83, 9.97], [3.52, 12.41, 3.84], [7.53, 11.4, 8.83], [7.18, 6.28, 4.39], [2.76, 4.03, 6.92], [8.37, 4.96, 10.13], [12.36, 7.95, 5.56], [5.75, 7.56, 10.41], [7.97, 6.5, 7.5], [4.76, 12.65, 9.28], [9.44, 3.61, 7.24], [2.3, 3.41, 11.39], [10.83, 5.37, 11.9], [9.98, 0.66, 2.58], [1.4, 1.72, 5.15], [12.44, 9.38, 8.78]]}}, "density": {"method": "The volume that VASP's r²SCAN gave after the learned potential's quench.", "known_error": "Against 31 measured amorphous metals it was 3% high on average, and its root-mean-square error in a change was 9%.", "g_per_cm3": 8.18}, "resistivity": {"method": "Calculated by the Kubo–Greenwood formula, in r²SCAN without spin, by our plane-wave PAW DFT code, at 500 eV on a shifted 3×3×3 mesh. The formula's delta function is broadened to a half-width of 0.1 eV at 1/e of its height. The conductivity is averaged over the axes. The structure is VASP's relaxed one, with no thermal motion, so the temperature enters only by the Fermi function. Spin–orbit coupling, localisation beyond the cell, and a real sample's impurities, voids and surfaces are left out.", "known_error": "It narrowly missed our bar on 93 measured amorphous metals with under 40% of Mn, Fe and Co. It was about 10% low on average, and the root-mean-square error of the logarithm was 26% (32% among films), against 53% for one constant. By a split made afterwards, the 71 that are based on transition metals give 21% against 28%, with 83% of clearly different pairs in the right order, where our bar is 85%. All ten that measure over 300 µΩ cm came out at 0.4 to 0.7 of that. Only one of the 93 held nitrogen, and none was a boride or phosphide of an early transition metal.", "at_300_k_microohm_cm": 175.0, "at_other_broadenings_microohm_cm": {"0.05 eV": 182.0, "0.2 eV": 164.0, "0.4 eV": 155.0}, "notes_on_the_results": {"cautions": ["Among the checked alloys that were calculated at 100 to 200 µΩ cm, one constant did as well as this method (22%), so a small difference from another such alloy may not be real."]}}, "density_of_states": {"method": "Our sums over the same levels, in r²SCAN without spin, by our plane-wave PAW DFT code, each broadened by exp(−x²/s²) with s = 0.15 eV, and counting both spins.", "known_error": "It wasn't checked against measurements. A measured Sommerfeld coefficient is larger than the bare one, by the electrons' coupling to vibrations and spins.", "at_the_fermi_level_per_ev_and_atom": 0.9}, "run_times": ["r²SCAN ground state and Kubo–Greenwood sums in our DFT code (100 atoms): 406 s on 16 vCPUs (AMD EPYC)."]}